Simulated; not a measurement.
{"formula": "FeNi2Au", "space_group": "I4/mmm", "property": "magnetic ground state among collinear orders", "method": {"name": "r²SCAN", "program": "dft", "known_error": "On metals of V to Ni other than oxides and halides in our tests, it told rightly whether a magnet has a net moment or is an antiferromagnet in 82 of 96, made strong magnets' net moments 14% too large on average, and gave moments to 13 of 22 that have no magnetic order. Its competing phases and elements may have used any of our builds. Put on one zero, their energies agreed within 0.13 meV per atom in nine of ten, but about one magnetic run in fifty ended in another state."}, "notes": ["The moments are spins alone, and a site's is that within a sphere whose radius is about 0.4 of its atom's shortest bond.", "The values with spin–orbit coupling rest on a further run, with no atom moved and the spins started along c. All the others leave it out.", "Moments that are too large can reverse the polarisation's sign, as they do in iron.", "r²SCAN puts the magnetic metals Cr, Fe and Co too low in energy beside many of their compounds, so one that has been made can seem unstable, most of all where that element is among its competing phases.", "In our tests r²SCAN made most magnetic metals' net moments too large, a few by over half. A weak moment can be several times too large, and even a large one may not be real."], "caution": "Some of these results are doubtful; see the notes after them.", "values": {"magnetic_order": "ferromagnetic", "kind_of_order_is_decided_in_this_method": true, "net_moment_μB_per_formula_unit": 4.41, "magnetisation_T": 1.02, "site_moments_μB": {"Fe": 3.25, "Ni": 0.68, "Au": 0.06}, "spin_polarisation_at_fermi_level_percent": -45, "with_spin_orbit": {"sizes_of_spin_moments_μB": {"Fe": 3.25, "Ni": 0.68}, "net_spin_moment_μB_per_formula_unit": 4.41}, "without_it_on_the_same_k_points": {"sizes_of_spin_moments_μB": {"Fe": 3.25, "Ni": 0.68}, "net_spin_moment_μB_per_formula_unit": 4.42}, "list_of_orders": [{"order": "parallel spins", "energy_meV_per_magnetic_atom": 0}, {"order": "spins opposed in 1/4 of the Fe–Fe pairs at 3.77 Å, 1/4 at 4.45 Å and half at 7.13 Å", "energy_meV_per_magnetic_atom": 47}, {"order": "spins opposed in half of the Fe–Fe pairs at 3.77 Å, half at 4.45 Å and all at 7.13 Å", "energy_meV_per_magnetic_atom": 78}, {"order": "spins opposed in half of the Fe–Fe pairs at 3.77 Å, 3/4 at 4.45 Å and none at 7.13 Å", "energy_meV_per_magnetic_atom": 91}, {"order": "spins opposed in all of the Fe–Fe pairs at 3.77 Å, half at 4.45 Å and all at 7.13 Å", "energy_meV_per_magnetic_atom": 102}]}, "structure": {"cell": {"a": 3.766, "c": 7.136}, "sites": [["Fe", "2a", 0, 0, 0], ["Ni", "4d", 0, 0.5, 0.25], ["Au", "2b", 0, 0, 0.5]], "relaxed_in": "r²SCAN", "starting_structure": "a calculated one from the Alexandria database"}, "ground_state": {"method": "r²SCAN", "program": "dft", "energy_above_hull_meV_per_atom": 94}, "notes_on_the_results": {"notes": ["By their coarse meshes of k-points, the list's energies can be several meV off.", "The polarisation is averaged over about 0.1 eV, and is negative since it favours the minority spin.", "This is the lowest state found from nine collinear starts. The list's distances and energies, per Fe or Ni atom, are from rougher runs with fewer k-points, on the structure relaxed from parallel spins. With the two compared states relaxed and with the full k-points, the best other state of short period (spins opposed in half of the pairs at 3.77 Å, half at 4.45 Å and all at 7.13 Å) lies 77 meV per Fe or Ni atom higher. An order that turns over less often, as with two layers up and two down, or unevenly, as with one spin in four, lies closer to parallel spins, at +47 meV per Fe or Ni atom in the rougher runs, but isn't counted as the best other state. The list leaves out further states, from +92 up."]}}